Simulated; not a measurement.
{"formula": "Sc2Rh5P2", "space_group": "P4/mmm", "property": "surface energy and work function", "of": {"face": "(1 0 1)", "terminations": ["Sc, with P at 0.48 Å beneath it as cut", "P, with 2 Rh at 0.42 Å beneath it as cut"]}, "method": {"name": "r²SCAN on a slab", "program": "dft", "known_error": "In our r²SCAN tests, work functions were 0.2 eV too low on average and up to 0.7 (37 faces of 16 crystals), and five elements' mean surface energies within 21% of measurement; compounds' are untested."}, "notes": ["The surface stress is rough: in our test on one face of a metal, it went from 0.8 to 1.9 N/m with the mesh and the thickness.", "The cut breaks 21.5 Sc–Rh (2.82 to 2.96 Å), 16.2 Rh–Rh (2.82 to 2.84 Å), 10.8 Sc–P (3.04 Å), 5.4 Rh–P (2.26 Å) and 2.7 P–P (2.26 Å) bonds per nm², for the two new faces together.", "The slab's two sides differ, so its energy and stress are their means, and any pair of numbers is in the order of the terminations.", "The slab is bare and stoichiometric. A learned potential (PET-OMat) chose its cut and starting positions, from which r²SCAN relaxed it, with its middle held. A reconstruction may have been missed, and no other thickness was tried."], "caution": "Some of these results are doubtful; see the notes after them.", "values": {"mean_surface_energy_J_per_m2": 2.21, "work_function_eV": [4.03, 4.48], "mean_tensile_surface_stress_averaged_over_directions_N_per_m": 1.9, "outer_atoms_move_out_from_slab_middle_A": [{"Sc": -0.28}, {"P": 0.14}]}, "structure": {"cell": {"a": 3.992, "c": 8.4}, "sites": [["Sc", "1a", 0, 0, 0], ["Sc", "1b", 0, 0, 0.5], ["Rh", "1c", 0.5, 0.5, 0], ["Rh", "4i", 0, 0.5, 0.2399], ["P", "2h", 0.5, 0.5, 0.3654]], "relaxed_in": "r²SCAN", "starting_structure": "a calculated one from the Alexandria database", "slab": {"atoms": 27, "thickness_A": 10.8, "surface_cell": {"a": 3.99, "b": 9.3, "gamma": 90.0}}}, "ground_state": {"method": "r²SCAN", "program": "dft", "energy_above_hull_meV_per_atom": 17, "magnetic_order": "none"}, "notes_on_the_results": {"notes": ["Relaxing forms new Rh–P bonds of 2.22 Å in place of severed ones.", "It moves P atoms by up to 1.2 Å, so the values are of a face that has rearranged, and may no longer end as it was cut.", "Another cut of this face gives 2.12 J/m², as the mean of its two sides."]}, "run_times": {"this_property": ["The learned potential PET-OMat, first guess at the structure, which DFT may not use (9 atoms): 8 s on 4 vCPUs (Intel Xeon).", "The learned potential PET-OMat, screening and relaxations of candidate slabs, 3 runs (at most 112 atoms): from 35 s (1 face) to 2.8 min (12 faces) on 16 vCPUs, summing to 4.7 min.", "r²SCAN relaxation in a fixed cell, 5 runs (cell with vacuum): from 34 s (36 atoms, 49 k-points, 6 steps) to 1.9 min (27 atoms, 40 k-points, 6 steps) on 16 vCPUs (Intel Xeon), summing to 5.9 min.", "r²SCAN single point, 6 runs: from 13 s (18 atoms, 800 k-points) to 82 s (27 atoms, 84 k-points, cell with vacuum) on 16 vCPUs, summing to 5.3 min.", "r²SCAN single point, 3 runs (9 atoms): from 32 s (1,568 k-points) to 86 s (1,512 k-points) on 4 vCPUs (Intel Xeon), summing to 2.8 min.", "Together these used 4.5 vCPU-hours.", "These runs were for 5 cuts of its faces together."]}}